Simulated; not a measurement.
{"formula": "Li3SmY2S6", "space_group": "C2/m", "property": "band gap", "method": {"name": "HSE06, without phonons or spin–orbit coupling", "program": "our DFT code", "known_error": "In our tests on six semiconductors with 4f electrons in the core, HSE06's gap was narrower than the measured one, mostly an edge of absorption, by 0.35 eV on average and by up to 0.6."}, "notes": ["Real 4f levels can lie within the gap, and absorb light below it.", "Coordinates of k are in the reciprocal axes of the conventional cell.", "The remaining notes are on the crystal's structure and ground state.", "Sm is calculated as trivalent, with its 4f electrons held in the core, so their moment and levels are left out. Its PAW file is pslibrary's, regenerated with an added f projector that was set by agreement with VASP.", "Sm's empty 4f level may really lie below the conduction band, and narrow the gap."], "structure": {"cell": {"a": 6.823, "b": 11.82, "c": 6.589, "beta": 110.16}, "sites": [["Li", "2a", 0, 0, 0], ["Li", "4g", 0, 0.3305, 0], ["Sm", "2d", 0, 0.5, 0.5], ["Y", "4h", 0, 0.1665, 0.5], ["S", "4i", 0.2449, 0, 0.7515], ["S", "8j", 0.2472, 0.1694, 0.2494]], "relaxed_in": "r²SCAN", "starting_structure": "a calculated one from the Alexandria database"}, "values": {"band_gap_eV": 2.83, "gap_type": "indirect", "valence_top_at": "Γ", "conduction_bottom_at": "zone-boundary point k = (0, 1, 0)", "least_direct_gap_eV": 3.32, "least_direct_gap_at": "zone-boundary point k = (0.5, 0.5, −0.5)"}, "ground_state": {"method": "r²SCAN", "program": "our DFT code", "energy_above_hull_meV_per_atom": 1, "band_gap_eV": 2.3, "magnetic_order_without_4f_moments": "none"}, "run_times": {"this_property": ["Our DFT code, HSE06 single point with band energies (12 atoms, 36 k-points, bands at 3 k-points): 77 s on 16 vCPUs (Intel Xeon)."]}}